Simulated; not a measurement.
{"formula": "ZnTa2O6", "space_group": "Pbcn", "property": "lattice thermal conductivity", "of": {"temperature_K": 300}, "method": {"name": "the phonons' Boltzmann equation with three-phonon, four-phonon and isotope scattering, and wave-like tunnelling between branches, on forces from r²SCAN", "program": "The DFT code, phono3py 4.13 and FourPhonon 1.3, with our own scripts for the force constants", "known_error": "In our test of r²SCAN near 300 K on 44 crystals that are bonded in three dimensions, it lay typically 13% above single crystals' measured values and 50% above polycrystals', and one in ten was off by a factor of 2."}, "notes": ["The conductivity is a mean over directions, for the perfect lattice as it is at 0 K, whether or not that survives to this temperature.", "The force constants were fitted to the forces in 40 randomly displaced supercells, with Born charges found by perturbation theory with r²SCAN.", "The strongest bonds set the cubic forces' share, which says little of a loosely held atom.", "The carriers' medians are weighted by the heat that each mode carries, and that of the free path needn't be the product of the other two. These medians follow whichever modes still carry the heat, so more scattering can raise them.", "Branches are counted from the lowest at each wavevector.", "The phonons' mesh has 147 wavevectors, and a listed mode's share of the heat is that of all its equivalent wavevectors together. The modes nearest Γ also stand for the longer waves that the mesh misses, so their shares, and those of the lowest frequencies, depend on the mesh.", "Tunnelling between branches is in the conductivity, and is left out of the shares of the heat and of the medians. Tunnelling isn't calculated again for any figure in grains, with one isotope or without four-phonon scattering.", "The grains' walls are taken to scatter every phonon.", "Wavevectors q are in the reciprocal axes of the conventional cell.", "The values leave out spin–orbit coupling.", "The remaining notes are on the crystal's structure and ground state.", "In a wide-gap oxide of Ti, V, Nb, Ta, Mo or W, the gap in r²SCAN is typically 0 to 15% below the measured edge of absorption, by our tests."], "structure": {"cell": {"a": 4.707, "b": 17.119, "c": 5.059}, "sites": [["Zn", "4c", 0, 0.1022, 0.25], ["Ta", "4c", 0, 0.444, 0.25], ["Ta", "4c", 0, 0.7802, 0.25], ["O", "8d", 0.2188, 0.4646, 0.5719], ["O", "8d", 0.2299, 0.1286, 0.5987], ["O", "8d", 0.239, 0.2106, 0.0738]], "relaxed_in": "r²SCAN", "starting_structure": "a measured one from the Crystallography Open Database"}, "values": {"conductivity_W_per_m_K": 3.2, "conductivity_by_axis_W_per_m_K": {"a": 3.1, "b": 2.4, "c": 4.0}, "isotopically_pure_conductivity_W_per_m_K": 3.2, "conductivity_in_100_nm_grains_W_per_m_K": 2.5, "lattice_thermal_diffusivity_mm2_per_s": 1.1, "isochoric_heat_capacity_MJ_per_m3_K": 2.78, "heat_carriers": {"median_free_path_nm": 23, "median_speed_km_per_s": 2.3, "median_lifetime_ps": 7.9, "percent_of_heat_capacity_that_carries_half_the_heat": 0.66}, "frequency_below_which_heat_is_carried_cm-1": {"50%": 55, "90%": 231}, "percent_of_heat_by_frequency_cm-1": {"0 to 50": 41, "50 to 100": 35, "100 to 150": 9, "150 to 200": 4, "200 to 250": 3, "250 to 300": 3, "300 to 350": 1, "350 to 400": 1, "over 400": 4}, "percent_of_heat_by_branch": {"1": 19, "2": 18, "3": 5, "4": 8, "5": 6, "6": 7, "7 to 108": 38}, "modes_that_carry_the_most_heat": [{"branch": 1, "at": "q = (0, 0, 1/7)", "equivalent_wavevectors": 2, "frequency_cm-1": 28, "speed_km_per_s": 2.9, "lifetime_ps": 49, "percent_of_heat": 4.6}, {"branch": 4, "at": "q = (0, 1/3, 0)", "equivalent_wavevectors": 2, "frequency_cm-1": 35, "speed_km_per_s": 5.3, "lifetime_ps": 23, "percent_of_heat": 4.4}, {"branch": 6, "at": "q = (0, 0, 1/7)", "equivalent_wavevectors": 2, "frequency_cm-1": 55, "speed_km_per_s": 5.3, "lifetime_ps": 14, "percent_of_heat": 4.2}, {"branch": 1, "at": "q = (1/7, 1/3, 0)", "equivalent_wavevectors": 4, "frequency_cm-1": 31, "speed_km_per_s": 2.4, "lifetime_ps": 34, "percent_of_heat": 3.6}, {"branch": 2, "at": "q = (0, 1/3, 0)", "equivalent_wavevectors": 2, "frequency_cm-1": 19, "speed_km_per_s": 2.7, "lifetime_ps": 71, "percent_of_heat": 3.5}, {"branch": 7, "at": "q = (0, 1/3, 1/7)", "equivalent_wavevectors": 4, "frequency_cm-1": 65, "speed_km_per_s": 4.9, "lifetime_ps": 7.9, "percent_of_heat": 3.4}, {"branch": 5, "at": "q = (1/7, 0, 0)", "equivalent_wavevectors": 2, "frequency_cm-1": 55, "speed_km_per_s": 4.1, "lifetime_ps": 13, "percent_of_heat": 2.7}, {"branch": 1, "at": "q = (0, 1/3, 1/7)", "equivalent_wavevectors": 4, "frequency_cm-1": 32, "speed_km_per_s": 2.5, "lifetime_ps": 21, "percent_of_heat": 2.3}], "heat_capacity_weighted_anharmonic_linewidth_percent_of_frequency": 2.9, "cubic_forces_at_classical_thermal_displacements_percent_of_harmonic": 14, "four_phonon_percent_of_heat_carrying_phonons_scattering": 9, "tunnelling_percent_of_conductivity": 20}, "ground_state": {"method": "r²SCAN", "program": "dft", "energy_above_hull_meV_per_atom": 0, "magnetic_order": "none"}, "notes_on_the_results": {"notes": ["The conductivity would be 8% higher without four-phonon scattering, and unchanged in the relaxation-time approximation.", "Our own correction for the longest sound waves, which phono3py's mesh samples poorly, gives 14% of the conductivity.", "A separate calculation of its harmonic spectrum, by frozen waves, found no imaginary mode at its own wavevectors."]}, "run_times": {"this_property": ["Drawing of randomly displaced supercells: 2 s on 4 vCPUs (AMD EPYC).", "r²SCAN single point, 44 runs: from 15 s (108 atoms, 4 k-points) to 87 s (180 atoms, 4 k-points) on 16 vCPUs, summing to 31 min.", "r²SCAN DFPT permittivity and Born charges with their ground state (36 atoms, 24 k-points, 96-point k-mesh for the field's response in a reduced basis): 5.2 min on 16 vCPUs (Intel Xeon).", "phono3py and FourPhonon, phonon Boltzmann transport with three-phonon scattering and randomly sampled four-phonon processes, after a fit of force constants to given forces (36 atoms, 147 three-phonon q-points): 9.0 min on 16 vCPUs (Intel Xeon).", "Together these used 12 vCPU-hours."]}}